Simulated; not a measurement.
{"formula": "YRuIrGa2", "space_group": "I-4m2", "property": "relaxed structure and formation energy", "method": {"name": "r²SCAN", "program": "dft", "known_error": "On alloys and other crystals with few anions or none in our tests, it missed measured formation enthalpies by 0.05 eV per atom and volumes by 1.5% on average. Its competing phases and elements may have used any of our builds. Put on one zero, their energies agreed within 0.13 meV per atom in nine of ten, but about one magnetic run in fifty ended in another state."}, "notes": ["A learned potential took the relaxation's first steps, and DFT finished it. No distortion of lower symmetry was looked for, except any that an order of spins or orbitals brings, so the crystal may be unstable against one.", "The values with spin–orbit coupling rest on a further run, with no atom moved. All the others leave it out.", "The hull is built from a list of measured and predicted phases of these elements, in the same method. Most of those were relaxed by a learned potential and then loosely by DFT, which in a few left the potential's cell as it was.", "In our tests the cohesive energies of 22 transition metals missed by 0.4 eV per atom on average, and a compound carries its elements' errors in proportion.", "The states at the Fermi level are averaged over about 0.1 eV.", "The formation energy is relative to hcp Y (ferromagnetic in r²SCAN, unlike the real metal; the moments lower that metal by about 40 meV per Y atom), hcp Ru, fcc Ir and α-Ga.", "Our list of phases has no other structure of this formula, so none was compared."], "values": {"formation_energy_eV_per_atom": -0.646, "energy_above_hull_meV_per_atom": 59, "cohesive_energy_eV_per_atom": 5.29, "band_gap_eV": 0.0, "states_at_fermi_level_per_eV_per_atom": 0.24, "unenhanced_sommerfeld_coefficient_mJ_per_K2_per_mol_of_atoms": 0.57, "density_g_per_cm3": 9.72, "volume_Å3_per_atom": 17.83, "magnetic_order": "none", "formation_energy_with_spin_orbit_eV_per_atom": -0.638, "band_gap_with_spin_orbit_eV": 0.0, "states_at_fermi_level_with_spin_orbit_per_eV_per_atom": 0.25, "dimensions_of_bonding": 3, "is_polar": false, "nearest_neighbours_Å": {"Ir–Ga": 2.44, "Ru–Ga": 2.44, "Y–Ru": 3.21}, "neighbours": {"Y": "4 Ru at 3.21 Å, 4 Ir at 3.21 Å and 10 Ga (8 at 3.31 and 2 at 3.50 Å)", "Ru": "4 Ga at 2.44 Å, 4 Ir at 3.06 Å and 4 Y at 3.21 Å", "Ir": "4 Ga at 2.44 Å, 4 Ru at 3.06 Å and 4 Y at 3.21 Å", "Ga": "2 Ru at 2.44 Å, 2 Ir at 2.44 Å, 1 Ga at 2.50 Å and 5 Y (4 at 3.31 and 1 at 3.50 Å)"}, "lowest_mixture_of_other_formulas": [{"formula": "YIrGa", "space_group": "Pnma", "share_of_atoms": 0.323, "formation_energy_eV_per_atom": -0.944, "structure_is_from": "the Materials Project"}, {"formula": "Y2Ir3Ga5", "space_group": "Ibam", "share_of_atoms": 0.308, "formation_energy_eV_per_atom": -0.843, "structure_is_from": "Alexandria"}, {"formula": "Y2Ru5Ga9", "space_group": "I4/mmm", "share_of_atoms": 0.246, "formation_energy_eV_per_atom": -0.569, "structure_is_by_analogy": true}, {"formula": "Ru", "share_of_atoms": 0.123}], "energy_above_that_mixture_meV_per_atom": 59}, "structure": {"cell": {"a": 4.332, "c": 9.5}, "sites": [["Y", "2a", 0, 0, 0], ["Ru", "2c", 0, 0.5, 0.25], ["Ir", "2d", 0, 0.5, 0.75], ["Ga", "4e", 0, 0, 0.3683]], "relaxed_in": "r²SCAN", "before_relaxation": {"source": "a calculated one from the Alexandria database", "space_group": "I-4m2", "cell": {"a": 4.355, "c": 9.619}, "sites": [["Y", "2a", 0, 0, 0], ["Ru", "2c", 0, 0.5, 0.25], ["Ir", "2d", 0, 0.5, 0.75], ["Ga", "4e", 0, 0, 0.3696]]}}, "notes_on_the_results": {"notes": ["No lower state came from starting with parallel or opposed spins.", "Its electrons could fill whole bands, but these overlap the next by at least 0.71 eV."]}, "run_times": {"relaxation_and_ground_state": ["The learned potential PET-MAD, first guess at the structure, which DFT may not use (5 atoms): 13 s on 4 vCPUs (AMD EPYC).", "r²SCAN single point, 11 runs: from 9 s (5 atoms, 400 k-points, light settings) to 76 s (10 atoms, 216 k-points, spin-polarised, light settings) on 4 vCPUs (Intel Xeon), summing to 5.0 min.", "r²SCAN single point (10 atoms, 256 k-points, spin-polarised, light settings): 41 s on 16 vCPUs (Intel Xeon).", "r²SCAN relaxation (5 atoms, 432 k-points, 6 steps): 27 s on 4 vCPUs (Intel Xeon).", "r²SCAN single point with band energies (5 atoms, 600 k-points, bands at 210 k-points): 52 s on 4 vCPUs (Intel Xeon).", "r²SCAN single point with density of states (5 atoms, 243 k-points, 1,944-point k-mesh for the density of states): 29 s on 4 vCPUs (Intel Xeon).", "r²SCAN+SOC single point with density of states (5 atoms, 243 k-points, 1,944-point k-mesh for the density of states): 24 s on 16 vCPUs (Intel Xeon).", "Together these used 45 vCPU-minutes."]}}